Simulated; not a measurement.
{"formula": "Rh2Ir", "space_group": "Immm", "property": "Bader charges", "method": {"name": "r²SCAN, with Bader's analysis of the density", "program": "our DFT code", "known_error": "In our tests on over 100 crystals, our DFT code's and VASP's mean charges of an element differed by 0.01 e in the median, and by about 0.3 e at most, in perchlorates, where our DFT code's match a calculation with all the electrons."}, "notes": ["A Bader charge is not an oxidation state: in a salt it's usually smaller, and in an alloy it also counts how the atoms share the space.", "Our own script averages the atoms' charges, and gives any maximum of the density on a bond between two like atoms of a non-metal or metalloid to those atoms.", "Electrons between the atoms, as in an electride, count as an atom's unless the density has a maximum there.", "The values leave out spin–orbit coupling."], "values": {"mean_charges_e": {"Rh": 0.06, "Ir": -0.12}, "mean_basin_volumes_Å3": {"Rh": 13.3, "Ir": 15.0}}, "structure": {"cell": {"a": 2.697, "b": 3.817, "c": 8.08}, "sites": [["Rh", "4i", 0, 0, 0.3351], ["Ir", "2a", 0, 0, 0]], "relaxed_in": "r²SCAN", "starting_structure": "a calculated one from the Alexandria database"}, "ground_state": {"method": "r²SCAN", "program": "our DFT code", "energy_above_hull_meV_per_atom": 0, "magnetic_order": "none"}, "run_times": {"this_property": ["Our DFT code, r²SCAN single point with Bader charges (3 atoms, 5,488 k-points): 34 s on 4 vCPUs (Intel Xeon)."]}}